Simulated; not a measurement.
{"formula": "K4Pu3TiS8", "space_group": "R-3m", "property": "magnetic ground state among collinear orders", "method": {"name": "r²SCAN+rVV10", "program": "dft", "known_error": "On compounds of Ce, Yb and the actinides in our tests, it told rightly whether a magnet has a net moment or is an antiferromagnet in 29 of 41, and gave moments to 30 of 43 that have no magnetic order."}, "notes": ["The moments are spins alone, and a site's is that within a sphere whose radius is about 0.4 of its atom's shortest bond.", "A label such as S1 counts that element's sites, in the structure's order.", "A partly filled 5f shell has several states in r²SCAN, and a calculation can end in one that is up to 0.1 eV per atom above the lowest, with another gap and another ranking of the magnetic orders. An order of the 5f electrons can distort a crystal far more here than it really does: in our tests it strained a cubic one by 3.5%.", "The moments on plutonium are the spins alone, without the orbital moment, which opposes the spin and is usually as large or larger. The real moments on plutonium, and their order, may be quite different, or they may vanish. With five 5f electrons plutonium's real moment is about 1 μB at most, and with six it is zero, so a larger spin here doesn't mean a larger real moment.", "r²SCAN puts the filled 5f levels of plutonium too high and the empty ones too low, so the real gap may be much wider than r²SCAN's."], "caution": "Some of these results are doubtful; see the notes after them.", "structure": {"cell": {"a": 8.044, "c": 21.708}, "sites": [["K", "3a", 0, 0, 0], ["K", "9e", 0.5, 0, 0], ["Pu", "9d", 0.5, 0, 0.5], ["Ti", "3b", 0, 0, 0.5], ["S", "6c", 0, 0, 0.2369], ["S", "18h", 0.1559, 0.8441, 0.566]], "relaxed_in": "r²SCAN+rVV10", "starting_structure": "a calculated one from the Alexandria database"}, "values": {"magnetic_order": "ferromagnetic", "kind_of_order_is_decided_in_this_method": false, "net_moment_μB_per_formula_unit": 16.0, "magnetisation_T": 0.46, "site_moments_μB": {"Pu": 4.72, "Ti": 0.89, "S1": -0.07, "S2": -0.06}, "list_of_orders": [{"order": "parallel spins", "energy_meV_per_magnetic_atom": 0}, {"order": "spins opposed in none of the Pu–Pu pairs at 4.02 Å, none of the Pu–Ti pairs at 4.02 Å and all of the Pu–Pu pairs at 7.60 Å", "energy_meV_per_magnetic_atom": 0.1}, {"order": "Pu opposed to Ti (spins opposed in none of the Pu–Pu pairs at 4.02 Å, all of the Pu–Ti pairs at 4.02 Å and none of the Pu–Pu pairs at 7.60 Å)", "energy_meV_per_magnetic_atom": 15.3}]}, "ground_state": {"method": "r²SCAN+rVV10", "program": "dft", "energy_above_hull_meV_per_atom": null}, "notes_on_the_results": {"notes": ["By their coarse meshes of k-points, the list's energies can be several meV off.", "The magnetic order is undecided, since the lowest states are too close to rank with confidence. One of them has opposed spins and no net moment, and the values are for another.", "This is the lowest state found from ten collinear starts. The list's distances and energies, per Pu or Ti atom, are from rougher runs with fewer k-points, on the structure relaxed from parallel spins. With the full k-points, and relaxed only where that promised a gain, the best other state lies 0.1 meV per Pu or Ti atom higher. The gap depends on the order: in r²SCAN+rVV10 and on the same k-points, another state, with opposed spins and no net moment, has a gap that is 0.08 eV wider. The list leaves out further states, from +15.3 up.", "The d and f electrons can settle in several states here, and a plain start needn't reach the lowest. So after a first relaxation and search of the magnetic orders, the DFT code searched for it, on coarse settings and with no symmetry imposed. The r²SCAN+rVV10 structure and order were then found again, starting from that search's orbitals, which may have less symmetry than the structure that is given. A lower state may still exist, as in a larger cell. The starts and orders that this record tells of are the second search's. Each search of the orbitals was also tried with a negligible U, of 10⁻⁶ eV, which can change where it ends. The crystal isn't compared with competing phases, since their orbitals weren't searched in that way. The ground state wasn't run with spin–orbit coupling, since such a run can't be started from chosen orbitals here."]}}